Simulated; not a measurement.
{"formula": "Sc3Ir3Ge2B", "space_group": "P-62m", "property": "Bader charges", "method": {"name": "r²SCAN, with Bader's analysis of the density", "program": "our DFT code", "known_error": "In our tests on over 100 crystals, our DFT code's and VASP's mean charges of an element differed by 0.01 e in the median, and by about 0.3 e at most, in perchlorates, where our DFT code's match a calculation with all the electrons."}, "notes": ["A Bader charge is not an oxidation state: in a salt it's usually smaller, and in an alloy it also counts how the atoms share the space.", "Our own script averages the atoms' charges, and gives any maximum of the density on a bond between two like atoms of a non-metal or metalloid to those atoms.", "Electrons between the atoms, as in an electride, count as an atom's unless the density has a maximum there.", "The values leave out spin–orbit coupling."], "values": {"mean_charges_e": {"Sc": 1.61, "Ir": -1.0, "Ge": -0.86, "B": -0.12}, "mean_basin_volumes_Å3": {"Sc": 9.8, "Ir": 20.3, "Ge": 18.6, "B": 8.2}}, "structure": {"cell": {"a": 6.654, "c": 3.546}, "sites": [["Sc", "3f", 0.3901, 0, 0], ["Ir", "3g", 0.767, 0, 0.5], ["Ge", "2d", "1/3", "2/3", 0.5], ["B", "1a", 0, 0, 0]], "relaxed_in": "r²SCAN", "starting_structure": "a calculated one, made by putting other elements into a structure from the Materials Project or the Crystallography Open Database and relaxing it with the learned potential PET-OMat"}, "ground_state": {"method": "r²SCAN", "program": "our DFT code", "energy_above_hull_meV_per_atom": 34, "magnetic_order": "none"}, "run_times": {"this_property": ["Our DFT code, r²SCAN single point with Bader charges (9 atoms, 896 k-points): 36 s on 4 vCPUs (AMD EPYC)."]}}